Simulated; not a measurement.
{"film": "CuAl", "face": "η₂-CuAl(001)", "precursor": "Cu(hfac)(vtms)", "co_reactants": ["AlCl3", "H2"], "abbreviations": {"vtms": "vinyltrimethylsilane, SiC5H12", "Hhfac": "hexafluoroacetylacetone (enol), C5H2O2F6", "hfac": "hexafluoroacetylacetonate, C5HO2F6"}, "about": "A calculated cycle of thermal atomic layer deposition (ALD), in growth on one face of the film itself, so it says nothing of nucleation on another material. Its values are calculated, and use a measurement only where they say so. The precursor and the process may never have been tried, and volatility wasn't calculated. * marks an adsorbed species, (g) a gas and (s) a solid. Formulas show which atoms are joined, and no multiple bonds.", "caveat": "In rev-vdW-DF2's tests of this slab with Cl, CO and an adatom, a finer k-mesh than the energies' moved an energy of adsorption by up to 0.02 eV (1.6%), a wider cell (where the site was the same) by 0.01 eV (1.1%), and more held layers by 0.05 eV (3.6%), where the percentages are of those energies' mean size. The film is taken to be this form of the crystal, though it may grow in another, or be amorphous.", "series": ["Thermal ALD on η₂-CuAl(001) with AlCl3 and then H2, in which the metal's precursor changes", "Thermal ALD on η₂-CuAl(001) from Cu(hfac)(vtms), in which the co-reactant changes", "Thermal ALD from Cu(hfac)(vtms) and AlCl3 and then H2, in which the film or its face changes"], "conditions": "Cu(hfac)(vtms) at 10 Pa for 2 s, then AlCl3 at 100 Pa for 10 s, then H2 at 100 Pa for 10 s, each followed by 5 s in vacuum. Single AlCl3 units are in equilibrium with larger molecules, which are taken to land as such units with no barrier.", "method": {"slab": "The slab was cut from the crystal at rev-vdW-DF2's lattice (a = 12.064, b = 4.085, c = 6.914 Å), and is 11.3 Å thick, with its lowest 70% of atoms held and Al and Cu outermost. That cell is monoclinic, with β = 124.9°. In rev-vdW-DF2 it had the lowest surface energy of 43 endings of 6 low-index faces that aren't polar, each in its smallest cell, at chemical potentials midway between those of the film's equilibria with its two neighbouring solids.", "dft": "Plane-wave PAW DFT in our DFT code. Each adsorbed fragment and each step was calculated alone on a slab about 11 to 14 Å wide. Learned potentials proposed poses and paths, and rev-vdW-DF2 gave the structures and the adsorbates' harmonic vibrations. r²SCAN+rVV10, optB88-vdW and RPBE are single points on those. optB88-vdW is close kin to rev-vdW-DF2, so their agreement shows little. RPBE has no dispersion, and can leave a molecule unbound on those structures, which acts as a false barrier to its landing, so its kinetics means little for bulky precursors.", "network": "The steps were listed by rule: the loss of each ligand, the scissions of small fragments, chosen transfers of H and of ligands, and the ways to volatile products. A step outside that list may be faster. A metal complex or silane that any of our cycles doses is taken only in the pose in which it lands, even where a step makes it on the face. Some have a form that is lower by 0.2 to about 2 eV, so such a step can be far too slow. A larger ligand breaks down only by the one or two routes that a rough search with the learned potential PET-MAD found easiest, and takes H in one order. That choice matters: for one Ru precursor, adding other cycles' carbon fragments cut the growth 7 to 600 times, and the precursor's own deposition thousands of times. The co-reactant by itself runs on all this cycle's steps, which depend on the precursor's ligands, so its own deposit, and whether growth counts as self-limited, can differ greatly between cycles on one face.", "rates": "Harmonic transition-state theory, on the adsorbates' own modes less a saddle's lowest, with those under 50 cm⁻¹ raised to that, and ideal gases with their full entropy. There's no tunnelling, and equivalent paths count once. Diffusion and a molecule's landing in its adsorbed state are assumed to have no barrier. An atom joins or leaves a solid, with no barrier, as a bare adatom. On a flat face a lone one usually lies well above the solid, so the last ligand may leave more easily at a real step or island. A metal atom can also do so with one of the face's O, as at a kink, and in a further run with one halogen. Either can give etching, which may or may not be real. Where DFT's layers of a compound film's own elements, or of Al or Zn, gather into islands, atoms also pass straight between those and the solids, which can speed etching as well as growth, though a step's values are a lone adatom's. Other atoms first have to leave theirs.", "simulation": "Our own mean-field rate equations, with 15 sites a nm² and nothing fitted to measurements, ran from the clean face for up to 100 cycles. Residues can go on building up for thousands, so even a growth that isn't marked as still changing may later fall, or stop. By-products never return, one with a metal, Si or B but no C or H leaves no faster than its vapour pressure in that functional allows (where it isn't also a reactant, and the calculated solids and 100 Pa of O2 can make it up; RPBE's is often many powers of ten above the others', and can give false etching), and the face keeps its structure. In a cycle, residues stay on top and block the face, and a solid that their chemical potentials favour is only noted. The precursor was also run by itself, on the steps that all its cycles on this face share, and once more with its metal's carbides, nitrides, oxides and phosphides free to grow and one atomic layer of the film within reach. Any carbon of its own can also become graphite, with no barrier, in a third such run, and in no other. In those three its own O, and its N except on a nitride, are crowded as its other fragments are. No other solid has a surface of its own, so the model can miss the growth of an oxide that ends a real window. The cycles ended sooner only where they repeated exactly, or were very slow to integrate. Any others are marked as still changing if their deposit varied by over 5% plus 0.005 atoms a nm² in the last 30, unless they swing. A swing's mean can depend on the time steps. The metal and each calculated compound of the film's two elements can grow, with no barrier to nucleation or to mixing, though a bare metal atom reaches a compound only through its pure solid, and one atomic layer of the earlier film can react in each cycle, or in the whole of a reactant's run by itself. Many windows rest on that depth. Bare foreign adatoms that are under 1e-20 a site name no solid, unless the face also holds islands of them, or bare carbon chains.", "crowding": "A fragment's binding weakens as in DFT's layers of it, or of one with the same two or more atoms other than H, and steeply beyond the densest, which a small cell can make too sharp for a large ligand. Any other, and NH3, is raised by the layer's spreading pressure times its van der Waals footprint, and if it's volatile by at most its binding. Any attraction in DFT's layers is left out, unless single atoms gather into islands. A gas with a calculated vapour pressure counts as volatile above 1e-4 Pa, a sharp switch that can itself start or stop the growth. Only this cycle's own layers lend their curves, so another cycle on this face may crowd the same fragment differently. A molecule that may lie on top of the layer takes almost no room, so one that evaporates slowly can pile up past a layer. A metal complex's saddle is raised as its reactants are, and any other by the mean of its two sides. There are no hydrogen bonds between unlike species, so NH3 and H2O are hindered too much. In 5678 of our rev-vdW-DF2 calculations of a fragment or a saddle in a layer of another, made after this rule was chosen, the mean rise was 0.52 eV, and 0.80 eV by this rule, whose mean error was 0.50 eV (77% of the rises' mean size). 40% of those layers were of O, CO, Cl or F, and 75% on pure metals. A full layer can jam, since a step's products need their whole size in it, which can give a false lack of growth. Growth can be very sensitive to those sizes: making one residue 7% smaller cut one cycle's a hundredfold, and giving fragments that differ only in H their own sizes, in place of one, moved some onsets by over 200 K, in several functionals alike. The model also assumes that H crowds only H, that bare metal atoms crowd only each other, that a co-reactant's own O, N, halogen, Si, B, Al or Zn species crowd only each other (but for O beside a halide or oxide precursor), and that all the rest crowd each other. In DFT's layers those groups do crowd each other. The assumption stands in for a real layer's defects and for reactions on top of it, so the groups' amounts can add up to more than a real face holds. One further run has a single group. Where a layer was calculated in two cells, and its lone fragment binds more strongly in the wider one than in the narrower, that gain is left out, as is any smaller repulsion."}, "checks_against_measurements": ["This model missed our pass mark against published processes (70% of each outcome right, and temperatures within 50 K, better than guessing their median and 75% in order). So did an earlier version, whose cases guided its changes. It ran at its own doses, on flat faces, and is fitted to no case, but wasn't built blind to any. Growth counted, self-limited or not, at any temperature that the paper tried, unless one foreign solid stayed favoured. The figures are rev-vdW-DF2's. Its new cases are too few for a pass. Of 6 processes that grew the metal, it grew it in 3, but all of those are just old cases with one more dose. In 6 that grew an oxide or a nitride, it grew no metal, but nothing else either. For 7 precursors, its temperatures of decomposition were a mean 219 K from the published ones (42% of the absolute temperature; +162 K with its sign), or 120 K (23%; +40 K) if their carbon can become graphite, against 85 K for guessing their median. Many of the published ones are only upper bounds, and one is disputed. On the old cases, which are no test of the changes, it grew the metal in 19 of the 24 that did (RPBE in 4, and rev-vdW-DF2 in 2 if every adsorbate crowds every other), and wrongly in 3 of the 11 that didn't. It was off by 78 K (16%; +58 K) in 18 lowest reported temperatures of growth, against 47 K for guessing, and by 267 K (50%; +255 K) in 8 of decomposition, or 126 K (24%; +37 K) with graphite, against 86 K. Temperatures outside 50 to 650 °C count as those ends, and without graphite 9 of the 15 precursors didn't decompose below 650 °C. Most of the processes that grew the metal burn the ligands of Ru, Rh or Ir, and none confirms the model's growth from a chloride, or of a silicide or an aluminide.", "The model also missed our pass mark on published processes for Co, Cu, Ni, Pt, W and four nitrides, with no silicide or aluminide among them. They were listed beforehand, but the model was then changed after runs on closely related cycles, and a few weren't calculated. In rev-vdW-DF2 it grew the metal in 13 of 15 that did (7 if every adsorbate crowds every other, and 4 in RPBE), though two of those were only a Cu precursor's own decomposition. The count stayed at 13 until more of nitrogen's steps were added, which made it 14, but that came after these results had been seen, so the gain is no test. It grew the metal in just 2 of 12 more that had been set aside as poorer tests. It grew a conducting nitride in 2 of 10 that did, and only from 450 °C. Of 28 that gave an oxide, another nitride or nothing, it wrongly grew the conductor in 11 (4 with that crowding), and nothing in 14. With O₂ or O₃ as the only co-reactant, all 12 processes of Co, Cu, Ni and W really gave oxides, but it gave the metal in 7. It was off by a mean 122 K (23% of the absolute temperature; +89 K with its sign) in 11 lowest reported temperatures of growth, most of all on the nitrides, against 79 K for guessing their median. In 11 temperatures of decomposition, many only bounds and none on Cu or Ni, it was off by 264 K (51%; +264 K), or 135 K (26%; +84 K) with graphite, against 66 K. Those figures count as 650 °C the 2 that didn't grow below that, and the 7 that didn't decompose (1 with graphite).", "Against the tabulated enthalpies of 26 whole reactions of 12 precursors (halides, carbonyls and RuO₄), for each molecule of precursor, the mean absolute error was 1.57 eV (47% of the mean size) in rev-vdW-DF2, 1.59 (47%) in r²SCAN+rVV10, 1.94 (57%) in optB88-vdW and 1.76 (52%) in RPBE. Every one was too far uphill in every method, so the methods' spread doesn't show this error. VASP repeated three of them in all but RPBE, and was a further 0.05 to 0.36 eV uphill (2% to 13% of the error). In rev-vdW-DF2, 93 differences between them of over 0.3 eV (5.1 on average) were 15% off, and 95% had the right sign. So rev-vdW-DF2 missed our pass mark (0.5 eV and 15%). For 3 that burn two precursors' ligands, the mean absolute error was 5.53 eV (8.9% of the mean size) in rev-vdW-DF2, 4.46 (7.1%) in r²SCAN+rVV10, 5.67 (9.1%) in optB88-vdW and 4.88 (7.8%) in RPBE. So rev-vdW-DF2 missed our pass mark (the same).", "Against 15 barriers of small molecules on Ru, Rh, Ir and NiAl, derived from measurements (three are those of functionals that match molecular beams, one of them RPBE), the mean absolute error was 0.41 eV (46% of the mean size) in rev-vdW-DF2, 0.50 (55%) in r²SCAN+rVV10, 0.35 (39%) in optB88-vdW and 0.16 (18%) in RPBE. On average rev-vdW-DF2 put the 7 from the gas 0.56 eV (77%) too low, the 5 splittings on the surface 0.29 eV (31%) too low and the 3 recombinations 0.28 eV (22%) too high. In rev-vdW-DF2, 29 differences between them of over 0.2 eV (0.87 on average) were 58% off, and 86% had the right sign. So rev-vdW-DF2 missed our pass mark (0.2 eV and 25%, with differences under 50% off and 85% right in sign). RPBE met it. Trends between faces are barely tested. No measured case had a halogen, a precursor or a large ligand, or was on Mo or a silicide.", "Against 9 binding energies of H, O and small molecules on Ru, Rh and Ir, derived from measurements, the mean absolute error was 0.33 eV (29% of the mean size) in rev-vdW-DF2, 0.49 (43%) in r²SCAN+rVV10, 0.33 (29%) in optB88-vdW and 0.29 (25%) in RPBE. In rev-vdW-DF2, all of them were too strong. RPBE's error is mostly that of NH₃ and two alkanes, which it binds too weakly or not at all. In rev-vdW-DF2, 7 differences between them of over 0.2 eV (0.61 on average) were 25% off, and 100% had the right sign. So rev-vdW-DF2 missed our pass mark (0.2 eV and 25%, with differences under 50% off and 85% right in sign). Trends between faces are barely tested. No measured case had a halogen, a precursor or a large ligand, or was on Mo or a compound."], "this_network": {"fragments": 99, "steps": {"with a saddle": 130, "with no saddle on their lowest proposed path": 2, "with an estimated top": 2, "dropped, since a fragment of theirs falls apart by itself": 2, "left out for want of a value": 1}, "layers": 18, "left_out": ["AlH(hfac)* → AlH* + hfac*"]}, "how_steps_are_given": "Each functional's list is the reaction energy and the barrier (electronic, in eV), and log10 of the rate constant per second at 200, 300 and 400 °C. All are for the bare face, and count from reactants that lie apart, so crowding changes them. A rate is the constant times each reactant's coverage, and a landing's is for one site at its dose's pressure. The bonds and the prefactor are rev-vdW-DF2's, and the prefactor goes with the electronic barrier at 300 °C. The lists of fastest steps rank only scissions, chosen transfers and desorption, and not additions or most other reverse steps, which may be faster.", "cycle": {"simulation": "rev-vdW-DF2's at 400 °C", "outcome": "no growth of CuAl", "route": "A closed route for one unit of film, which doesn't run at any useful rate. It's pieced together from the commonest steps in any of that simulation's cycles, with a preference for taking up a co-reactant and for ordinary by-products.", "net": {"reaction": "Cu(hfac)(vtms)(g) + [AlCl3]2(g) + 2 H2(g) → CuAl(s) + Al(hfac)Cl2(g) + vtms(g) + 4 HCl(g)", "electronic energy, and free energy at 200, 300 and 400 °C with each gas at 1 bar, in eV": {"rev-vdW-DF2": [2.84, 1.29, 0.98, 0.67], "r²SCAN+rVV10": [3.02, 1.47, 1.16, 0.85], "optB88-vdW": [3.18, 1.64, 1.32], "RPBE": [2.53, 0.98, 0.67, 0.37]}, "by_other_methods": {"about": "Enthalpy at 298 K, partly from measurement. The gases and the solid's free atoms are in each method, in Gaussians, with rev-vdW-DF2's vibrations. The atoms condense by their elements' measured enthalpies of sublimation (CRC Handbook, 2000), and a compound forms from its elements in rev-vdW-DF2. It has no spin–orbit coupling, whose lowering of a heavy atom would put deposition further downhill. No rate or simulation uses it. Against the tabulated enthalpies of 12 reductions of gaseous halides and oxides by H₂, the mean absolute error was 0.46 eV (20% of the mean size) in ωB97M-V, 0.55 (23%) in ωB97M(2) and 0.35 (15%) in CCSD(T). So ωB97M-V missed our pass mark (0.5 eV and 15%). On the 26 reactions by which the slabs' methods were checked, the mean absolute error was 0.72 eV (21% of the mean size) in ωB97M-V, 0.85 (25%) in ωB97M(2) and 0.32 (9.4%) in CCSD(T). On the 3 that burn ligands, the mean absolute error was 1.68 eV (2.7% of the mean size) in ωB97M-V, 1.68 (2.7%) in ωB97M(2) and 0.32 (2.1%) in CCSD(T) (on the 1 that gave a value). No scored case had Rh or Ir.", "enthalpy_at_25_°C_eV": {"CCSD(T)": 3.33, "ωB97M-V": 2.95, "ωB97M(2)": 3.29}}}, "doses": [{"dose": "Cu(hfac)(vtms)", "sum": "CuAl(s) + Cu(hfac)(vtms)(g) → 2 Cu(s) + Al(hfac)* + vtms(g)", "steps": [{"step": "Cu(hfac)(vtms)(g) → Cu(hfac)(vtms)*", "rev-vdW-DF2": [-3.68, 0.0, 3.6, 3.6, 3.5], "r²SCAN+rVV10": [-3.98, 0.0, 3.6, 3.6, 3.5], "optB88-vdW": [-4.07, 0.0, 3.6, 3.6, 3.5], "RPBE": [-1.26, 0.0, 3.6, 3.6, 3.5]}, {"step": "Cu(hfac)(vtms)* → Cu(vtms)* + hfac*, with no saddle by assumption", "note": "Many starts of Cu(hfac)(vtms)* fell apart as they relaxed on the learned potential PET-MAD, so the simulation lets it split and rejoin with no saddle, beside any path that has one. DFT didn't test that.", "reaction_energy_eV": {"rev-vdW-DF2": -0.39, "r²SCAN+rVV10": -0.29, "optB88-vdW": -0.34, "RPBE": -0.62}}, {"step": "Cu(vtms)* → Cu* + vtms*", "note": "Its top is the highest of several saddles.", "rev-vdW-DF2": [-0.12, 0.42, 7.9, 8.6, 9.2], "r²SCAN+rVV10": [0.25, 0.52, 6.8, 7.8, 8.4], "optB88-vdW": [-0.27, 0.36, 8.5, 9.1, 9.6], "RPBE": [-0.1, 0.52, 6.8, 7.7, 8.4], "bonds_at_the_saddle": "Cu–C 2.12 Å", "log10_prefactor": 12.3}, {"step": "vtms* → vtms(g)", "rev-vdW-DF2": [1.67, 1.67, 0.7, 3.7, 5.8], "r²SCAN+rVV10": [1.67, 1.67, 0.7, 3.7, 5.8], "optB88-vdW": [1.82, 1.82, -0.9, 2.4, 4.7], "RPBE": [0.66, 0.66, 11.4, 12.5, 13.1], "log10_prefactor": 18.4}, {"step": "Cu* → Cu(s)", "reaction_energy_eV": {"rev-vdW-DF2": -0.56, "r²SCAN+rVV10": -0.84, "optB88-vdW": -0.5, "RPBE": -0.47}}, {"step": "CuAl(s) → Cu(s) + Al*", "reaction_energy_eV": {"rev-vdW-DF2": 0.6, "r²SCAN+rVV10": 0.85, "optB88-vdW": 0.48, "RPBE": 0.65}}, {"step": "Al* + hfac* → Al(hfac)*", "rev-vdW-DF2": [-0.4, 2.2, 4.1, 5.4], "r²SCAN+rVV10": [-0.58, 1.03, 2.1, 4.0, 5.3], "optB88-vdW": [-0.32, 1.1, 1.4, 3.4, 4.8], "RPBE": [-0.17, 1.23, 0.0, 2.2, 3.8], "bonds_at_the_saddle": "Al–O 3.64 Å", "log10_prefactor": 13.1}]}, {"dose": "AlCl3", "sum": "2 Cu(s) + Al(hfac)* + [AlCl3]2(g) → 2 CuAl(s) + Al(hfac)Cl2(g) + 4 Cl*", "steps": [{"step": "[AlCl3]2(g) → 2 AlCl3*", "rev-vdW-DF2": [-3.16, 0.0, 4.6, 3.9, 2.5], "r²SCAN+rVV10": [-3.32, 0.0, 4.7, 4.5, 3.7], "optB88-vdW": [-3.26, 0.0, 4.7, 4.1, 2.8], "RPBE": [-1.91, 0.0, 2.6, 1.1, 0.0]}, {"step": "AlCl3* → AlCl2* + Cl*", "times": "2", "rev-vdW-DF2": [0.15, 0.56, 7.0, 8.0, 8.7], "r²SCAN+rVV10": [0.25, 0.76, 4.9, 6.3, 7.2], "optB88-vdW": [0.13, 0.55, 7.1, 8.1, 8.8], "RPBE": [0.26, 0.75, 5.0, 6.4, 7.3], "bonds_at_the_saddle": "Al–Cl 2.87 Å", "log10_prefactor": 12.9}, {"step": "AlCl2* → AlCl* + Cl*", "times": "2", "rev-vdW-DF2": [0.0, 0.42, 8.9, 9.7, 10.2], "r²SCAN+rVV10": [0.17, 0.71, 5.9, 7.2, 8.1], "optB88-vdW": [-0.07, 0.31, 10.1, 10.6, 11.1], "RPBE": [-0.07, 0.23, 11.0, 11.4, 11.7], "bonds_at_the_saddle": "Al–Cl 3.27 Å", "log10_prefactor": 13.4}, {"step": "AlCl* → Al* + Cl*", "times": "2", "rev-vdW-DF2": [-0.11, 0.31, 9.3, 9.9, 10.3], "r²SCAN+rVV10": [-0.07, 0.44, 7.8, 8.7, 9.2], "optB88-vdW": [-0.15, 0.29, 9.5, 10.0, 10.4], "RPBE": [-0.2, 0.31, 9.2, 9.8, 10.2], "bonds_at_the_saddle": "Al–Cl 3.21 Å", "log10_prefactor": 12.6}, {"step": "Al(hfac)* + Cl* → Al(hfac)Cl*", "rev-vdW-DF2": [-0.51, 0.12, 10.6, 10.9, 11.0], "r²SCAN+rVV10": [-0.73, 0.17, 10.1, 10.4, 10.7], "optB88-vdW": [-0.5, 0.12, 10.7, 10.9, 11.1], "RPBE": [-0.52, 0.28, 9.0, 9.5, 9.9], "bonds_at_the_saddle": "Al–Cl 3.28 Å", "log10_prefactor": 12.0}, {"step": "Al(hfac)Cl* + Cl* → Al(hfac)Cl2*", "rev-vdW-DF2": [0.27, 0.32, 8.5, 9.1, 9.5], "r²SCAN+rVV10": [0.27, 0.38, 7.9, 8.6, 9.1], "optB88-vdW": [0.29, 0.32, 8.5, 9.1, 9.5], "RPBE": [0.43, 0.47, 6.9, 7.8, 8.4], "bonds_at_the_saddle": "Al–Cl 3.27 Å", "log10_prefactor": 12.0}, {"step": "Al(hfac)Cl2* → Al(hfac)Cl2(g)", "rev-vdW-DF2": [3.14, 3.14, -14.0, -8.3, -4.3], "r²SCAN+rVV10": [3.35, 3.35, -16.3, -10.1, -5.8], "optB88-vdW": [3.42, 3.42, -17.0, -10.7, -6.3], "RPBE": [1.1, 1.1, 7.7, 9.7, 11.0], "log10_prefactor": 19.3}, {"step": "Cu(s) + Al* → CuAl(s)", "times": "2", "reaction_energy_eV": {"rev-vdW-DF2": -0.6, "r²SCAN+rVV10": -0.85, "optB88-vdW": -0.48, "RPBE": -0.65}}]}, {"dose": "H2", "sum": "2 H2(g) + 4 Cl* → 4 HCl(g)", "steps": [{"step": "H2(g) → H2*", "times": "2", "rev-vdW-DF2": [-0.05, 0.0, 5.8, 5.7, 5.7], "r²SCAN+rVV10": [-0.05, 0.0, 5.8, 5.7, 5.7], "optB88-vdW": [-0.06, 0.0, 5.8, 5.7, 5.7], "RPBE": [0.01, 0.01, 5.8, 5.7, 5.7]}, {"step": "H2* → 2 H*", "times": "2", "rev-vdW-DF2": [-0.36, 0.49, 6.2, 6.9, 7.3], "r²SCAN+rVV10": [-0.34, 0.64, 4.6, 5.6, 6.2], "optB88-vdW": [-0.46, 0.47, 6.5, 7.1, 7.5], "RPBE": [-0.26, 0.63, 4.7, 5.7, 6.3], "bonds_at_the_saddle": "H–H 0.97 Å", "log10_prefactor": 11.2}, {"step": "Cl* + H* → HCl*", "times": "4", "rev-vdW-DF2": [1.66, 1.69, -4.7, -1.6, 0.5], "r²SCAN+rVV10": [1.69, 1.73, -5.1, -2.0, 0.2], "optB88-vdW": [1.81, 1.86, -6.5, -3.1, -0.8], "RPBE": [1.66, 1.71, -4.9, -1.8, 0.4], "bonds_at_the_saddle": "Cl–H 1.47 Å", "log10_prefactor": 13.2}, {"step": "HCl* → HCl(g)", "times": "4", "rev-vdW-DF2": [0.33, 0.33, 11.0, 11.5, 11.9], "r²SCAN+rVV10": [0.34, 0.34, 10.8, 11.4, 11.8], "optB88-vdW": [0.35, 0.35, 10.8, 11.4, 11.8], "RPBE": [-0.02, 0.0, 13.0, 13.1, 13.1], "log10_prefactor": 14.4}]}]}, "competing_reactions": {"fastest_steps_of_each_reactant_and_ligand": {"Cu(hfac)(vtms)*": [{"step": "Cu(hfac)(vtms)* → Cu(vtms)* + hfac*, with no saddle by assumption", "values": "as above"}, {"step": "Cu(hfac)(vtms)* → Cu(vtms)* + hfac*", "rev-vdW-DF2": [-0.39, 0.3, 9.3, 9.9, 10.3], "r²SCAN+rVV10": [-0.29, 0.47, 7.6, 8.4, 9.1], "optB88-vdW": [-0.34, 0.26, 9.8, 10.3, 10.6], "RPBE": [-0.62, 0.04, 12.2, 12.2, 12.3], "bonds_at_the_saddle": "Cu–O 3.20 Å", "log10_prefactor": 12.6}, {"step": "Cu(hfac)(vtms)* → Cu(hfac)* + vtms*", "note": "Its top isn't a converged saddle, but is held where a learned potential's was.", "rev-vdW-DF2": [-0.63, 0.61, 6.9, 8.0, 8.8], "r²SCAN+rVV10": [-0.49, 0.68, 6.2, 7.5, 8.3], "optB88-vdW": [-0.65, 0.6, 7.0, 8.1, 8.9], "RPBE": [-0.73, 0.27, 10.6, 11.1, 11.4], "log10_prefactor": 13.4}, {"step": "Cu(hfac)(vtms)* → Cu(hfac)(vtms)(g)", "rev-vdW-DF2": [3.68, 3.68, -19.8, -13.0, -8.3], "r²SCAN+rVV10": [3.98, 3.98, -23.0, -15.7, -10.6], "optB88-vdW": [4.07, 4.07, -24.0, -16.5, -11.2], "RPBE": [1.26, 1.26, 6.0, 8.3, 9.8], "log10_prefactor": 19.3}], "AlCl3*": [{"step": "AlCl3* → AlCl2* + Cl*", "values": "as above"}, {"step": "AlCl3* → AlCl3(g)", "rev-vdW-DF2": [2.21, 2.21, -6.3, -2.4, 0.3], "r²SCAN+rVV10": [2.38, 2.38, -8.1, -3.8, -0.9], "optB88-vdW": [2.28, 2.28, -7.0, -3.0, -0.2], "RPBE": [1.41, 1.41, 2.2, 4.6, 6.3], "log10_prefactor": 17.1}], "H2*": [{"step": "H2* → H2(g)", "rev-vdW-DF2": [0.05, 0.05, 12.0, 12.0, 11.9], "r²SCAN+rVV10": [0.05, 0.05, 12.1, 12.0, 11.9], "optB88-vdW": [0.06, 0.06, 11.9, 11.9, 11.8], "RPBE": [-0.01, 0.0, 12.7, 12.5, 12.4], "log10_prefactor": 12.4}, {"step": "H2* → 2 H*", "values": "as above"}], "vtms*": [{"step": "vtms* → vtms(g)", "values": "as above"}, {"step": "vtms* → Si(CH3)2(CHCH2)* + CH3*", "rev-vdW-DF2": [-0.17, 1.59, -3.9, -1.0, 1.0], "r²SCAN+rVV10": [-0.08, 1.64, -4.5, -1.5, 0.6], "optB88-vdW": [-0.22, 1.62, -4.2, -1.3, 0.8], "RPBE": [-0.03, 1.78, -5.9, -2.7, -0.4], "bonds_at_the_saddle": "Si–C 2.61 Å", "log10_prefactor": 12.9}, {"step": "vtms* → Si(CH3)3* + CH2CH*", "rev-vdW-DF2": [0.68, 1.68, -4.9, -1.7, 0.5], "r²SCAN+rVV10": [0.9, 1.77, -5.8, -2.5, -0.2], "optB88-vdW": [0.61, 1.71, -5.1, -2.0, 0.3], "RPBE": [0.73, 1.75, -5.6, -2.4, -0.1], "bonds_at_the_saddle": "C–Si 2.69 Å", "log10_prefactor": 13.0}], "hfac*": [{"step": "hfac* → CF2C(O)CHC(CF3)O* + F*", "rev-vdW-DF2": [-1.87, 0.01, 12.6, 12.6, 12.6], "r²SCAN+rVV10": [-1.89, 0.0, 12.9, 12.8, 12.8], "optB88-vdW": [-1.96, 0.0, 12.7, 12.7, 12.7], "RPBE": [-2.03, 0.06, 12.0, 12.1, 12.1], "bonds_at_the_saddle": "C–F 1.57 Å", "log10_prefactor": 12.6}, {"step": "hfac* → CF3C(O)CC(CF3)O* + H*", "rev-vdW-DF2": [0.68, 1.77, -3.5, -0.4, 1.7], "r²SCAN+rVV10": [0.75, 1.81, -3.9, -0.8, 1.4], "optB88-vdW": [0.67, 1.91, -4.9, -1.7, 0.6], "RPBE": [0.55, 1.67, -2.4, 0.5, 2.5], "bonds_at_the_saddle": "C–H 1.56 Å", "log10_prefactor": 15.1}]}, "the_precursor_alone": {"about": "One dose and purge of the precursor on the clean face at 400 °C, in rev-vdW-DF2's simulation.", "gases_given_off_less_taken_up_per_nm2": {"Cu(hfac)(vtms)(g)": -1.0, "vtms(g)": 1.0}, "left_on_each_nm2": {"F*": 6.1, "O*": 1.0, "CCCHC(C)O*": 1.0, "Al*": 0.78, "Cu*": 0.3}, "one_of_its_routes": "4/5 CuAl(s) + Cu(hfac)(vtms)(g) → 1/5 Cu9Al4(s) + vtms(g) + CCCHC(C)O* + 6 F* + O*", "steps": [{"step": "Cu(hfac)(vtms)(g) → Cu(hfac)(vtms)*", "values": "as above"}, {"step": "Cu(hfac)(vtms)* → Cu(vtms)* + hfac*, with no saddle by assumption", "values": "as above"}, {"step": "hfac* → CF2C(O)CHC(CF3)O* + F*", "values": "as above"}, {"step": "CF2C(O)CHC(CF3)O* → CF3C(O)CHC(CF)O* + F*", "note": "Its lowest proposed path had no saddle. Any further barrier is the height of a pose on that path over the lowest one.", "rev-vdW-DF2": [-1.8, 0.08, 12.2, 12.3, 12.4], "r²SCAN+rVV10": [-1.74, 0.1, 12.0, 12.1, 12.2], "optB88-vdW": [-1.96, 0.04, 12.5, 12.6, 12.6], "RPBE": [-1.72, 0.14, 11.5, 11.7, 11.9], "log10_prefactor": 13.0}, {"step": "CF3C(O)CHC(CF)O* → CF2C(O)CHC(CF)O* + F*", "rev-vdW-DF2": [-1.53, 0.24, 10.1, 10.5, 10.8], "r²SCAN+rVV10": [-1.55, 0.23, 10.2, 10.6, 10.9], "optB88-vdW": [-1.69, 0.21, 10.4, 10.7, 11.0], "RPBE": [-1.03, 0.4, 8.4, 9.2, 9.7], "bonds_at_the_saddle": "C–F 1.58 Å", "log10_prefactor": 12.6}, {"step": "CF2C(O)CHC(CF)O* → CC(O)CHC(CF2)O* + F*", "rev-vdW-DF2": [-2.48, 0.4, 8.9, 9.6, 10.2], "r²SCAN+rVV10": [-2.61, 0.4, 8.9, 9.6, 10.2], "optB88-vdW": [-2.48, 0.42, 8.6, 9.4, 10.0], "RPBE": [-2.77, 0.37, 9.2, 9.9, 10.4], "bonds_at_the_saddle": "C–F 1.72 Å", "log10_prefactor": 13.1}, {"step": "Cu(vtms)* → Cu* + vtms*", "values": "as above"}, {"step": "CC(O)CHC(CF2)O* → CC(O)CHC(CF)O* + F*", "rev-vdW-DF2": [-1.58, 0.18, 11.2, 11.5, 11.7], "r²SCAN+rVV10": [-1.69, 0.16, 11.5, 11.7, 11.9], "optB88-vdW": [-1.72, 0.12, 11.9, 12.1, 12.2], "RPBE": [-1.39, 0.28, 10.2, 10.7, 11.0], "bonds_at_the_saddle": "C–F 1.82 Å", "log10_prefactor": 13.1}, {"step": "vtms* → vtms(g)", "values": "as above"}, {"step": "CC(O)CHC(CF)O* → CC(O)CHC(C)O* + F*", "rev-vdW-DF2": [-2.13, 0.15, 12.2, 12.4, 12.6], "r²SCAN+rVV10": [-2.06, 0.29, 10.7, 11.2, 11.5], "optB88-vdW": [-2.17, 0.09, 12.8, 12.9, 13.0], "RPBE": [-2.11, 0.1, 12.8, 12.9, 13.0], "bonds_at_the_saddle": "C–F 1.93 Å", "log10_prefactor": 13.7}, {"step": "CC(O)CHC(C)O* → CCCHC(C)O* + O*", "rev-vdW-DF2": [-0.87, 0.96, 3.5, 5.2, 6.5], "r²SCAN+rVV10": [-0.66, 1.09, 2.1, 4.1, 5.5], "optB88-vdW": [-1.11, 0.77, 5.5, 6.9, 7.9], "RPBE": [-0.94, 0.9, 4.1, 5.8, 6.9], "bonds_at_the_saddle": "C–O 1.90 Å", "log10_prefactor": 13.7}, {"step": "Cu* → Cu(s)", "values": "as above"}, {"step": "9/5 CuAl(s) → 1/5 Cu9Al4(s) + Al*", "times": "4/9", "reaction_energy_eV": {"rev-vdW-DF2": 0.4, "r²SCAN+rVV10": 0.63, "optB88-vdW": 0.31, "RPBE": 0.45}}, {"step": "9/4 Cu(s) + Al* → 1/4 Cu9Al4(s)", "times": "4/9", "reaction_energy_eV": {"rev-vdW-DF2": -0.84, "r²SCAN+rVV10": -1.13, "optB88-vdW": -0.69, "RPBE": -0.91}}]}, "by_thermodynamics": {"about": "Each reactant's most favourable overall reaction by itself or with the film, whatever its rate, among the calculated solids and this network's gases, by rev-vdW-DF2's free energy at 300 °C.", "Cu(hfac)(vtms)": {"reaction": "103/5 CuAl(s) + Cu(hfac)(vtms)(g) → 12/5 Cu9Al4(s) + 2/3 Al2O3(s) + 23/12 Al4C3(s) + 2 AlF3(s) + SiC(s) + 13/4 CH4(g)", "electronic energy, and free energy at 200, 300 and 400 °C with each gas at 1 bar, in eV": {"rev-vdW-DF2": [-25.85, -26.43, -26.47, -26.54], "r²SCAN+rVV10": [-28.18, -28.76, -28.81, -28.87], "optB88-vdW": [-27.76, -28.33, -28.38, -28.45], "RPBE": [-21.01, -21.59, -21.64, -21.7]}, "agreement": "The functionals agree on the sign at 300 °C, where they differ by up to 7.17 eV, or 27% of its mean size."}, "AlCl3": {"reaction": "AlCl3(g) → 1/2 [AlCl3]2(g)", "electronic energy, and free energy at 200, 300 and 400 °C with each gas at 1 bar, in eV": {"rev-vdW-DF2": [-0.63, -0.22, -0.14, -0.06], "r²SCAN+rVV10": [-0.72, -0.3, -0.23, -0.15], "optB88-vdW": [-0.65, -0.24, -0.16, -0.08], "RPBE": [-0.46, -0.05, 0.03, 0.11]}, "agreement": "The functionals disagree on the sign at 300 °C, where they differ by up to 0.26 eV, or 186% of its mean size."}, "H2": "none"}, "decomposition_in_the_gas": {"method": "Single points in Gaussian bases in our DFT code, on PBE0-D3(BJ) structures, for the single steps that a search with the learned potential OrbMol-v2 found likeliest. Saddles have transition-state theory's rates, and bonds that break without one a ceiling, from rejoining at every collision. The rates are for 10 Pa of the vapour in 100 Pa of N2, and are forward ones alone, so less is lost where the products rejoin. Surfaces, chains and routes of several steps aren't counted, and can be far faster. Against 5 measured rates of silanes' and aluminium alkyls' eliminations at high pressure, the rates were off by a mean factor of 18.1 in ωB97M-V, 19.8 in PBE0-D3(BJ) and 86.0 in r²SCAN-D4. As free-energy barriers, in ωB97M-V, 8 differences between them of over 0.2 eV (0.68 on average) were 29% off, and 100% had the right sign. So ωB97M-V missed our pass mark (tenfold, with differences under 50% off and 85% right in sign). No transition metal's rate was checked, nor the slowing at low pressure. These rates aren't in the simulation.", "Cu(hfac)(vtms)": {"fastest_at_400_°C": "Cu(hfac)(vtms) → Cu(hfac) + vtms", "log10 of a ceiling on the calculated channels' forward rate per second at 200, 300 and 400 °C": {"ωB97M-V": [1.1, 4.4, 6.4], "PBE0-D3(BJ)": [-0.4, 3.1, 5.6], "r²SCAN-D4": [-4.1, 0.1, 3.0], "ωB97M(2)": [-2.0, 1.8, 4.5], "CCSD(T)": [-1.2, 2.4, 5.0]}}, "AlCl3": {"fastest_at_400_°C": "AlCl3 → AlCl2 + Cl", "log10 of a ceiling on the calculated channels' forward rate per second at 200, 300 and 400 °C": {"ωB97M-V": [-40.4, -30.4, -24.0], "PBE0-D3(BJ)": [-38.6, -28.8, -22.6], "r²SCAN-D4": [-38.8, -29.1, -22.9], "ωB97M(2)": [-39.3, -29.6, -23.4], "CCSD(T)": [-39.3, -29.6, -23.4]}, "notes_on_the_results": {"doubts": ["The splitting of Al2Cl6 isn't counted as decomposition. In ωB97M-V, 0.134% of the formula units in 10 Pa are single AlCl3 at 100 °C, and 99.8% at 400 °C. The total lacks their reactions with each other, and the oligomers' own channels."]}}, "H2": {"fastest_at_400_°C": "H2 → 2 H", "log10 of a ceiling on the calculated channels' forward rate per second at 200, 300 and 400 °C": {"ωB97M-V": [-39.8, -31.6, -25.8], "PBE0-D3(BJ)": [-38.0, -30.1, -24.5], "r²SCAN-D4": [-39.4, -31.3, -25.6], "ωB97M(2)": [-39.8, -31.6, -25.8], "CCSD(T)": [-40.2, -31.9, -26.1]}}}}, "simulated_growth": {"about": "Simulated every 25 °C. Growth is the metal's atoms a nm² in the last cycle, and counts from 0.15. It's unlimited, as in chemical vapour deposition, if it's over 30 or if a dose of the precursor by itself still deposits over a quarter as much after 200 to 1,900 s of it, on the shared steps, which lack any traps or routes that this cycle's add. That deposit may then still be changing, by tenfold or more. What one reactant deposits otherwise is named at about that share, and etching is a net loss of the metal. Such rates assume an endless supply of gas. Self-limited growth needn't be saturated, since the cycle may clear the residues that stop a reactant by itself. A window is where growth is self-limited, the metal's share of the deposit is within 9 at.% of the film's, the precursor doesn't go on depositing with its residues, and no foreign solid is named. One is named only if it's favoured at the end of every dose (in unlimited growth, of the precursor's), among the elements and the incomplete set of compounds, nearly all binary, that were calculated. The face also has to hold over one atom a nm² of each of its foreign elements, even if only in whole ligands, so a solid may be favoured within a window too. Of several, the one that gains most for each of its atoms is named, though another may be more stable. Where the cycles swing, and no solid passes that test in all of them, one that passes it in over half of them is named. All four functionals put every checked deposition from a halide, a carbonyl or RuO4 too far uphill, by about half of its enthalpy's mean size, so a lack of growth, or etching, may be false even where they agree.", "doubt": "As the precursor lands, a ligand already lets go of much of its hold on the metal, so its binding includes that, and its first barriers aren't those of the whole molecule. Whether a search finds such a form is partly chance, and can make similar precursors' binding differ by over 2 eV. The precursor's carbon has no sink in the model's main runs, so any that stays shuts the face, and limits the growth by assumption. A lack of deposition by the precursor alone, or a window's upper end, is therefore no sign that it's stable. In the other limit, if its carbon can also become graphite with no barrier, which may be too easy, the precursor alone still stops up to 650 °C in rev-vdW-DF2. Other residues, or fragments that don't reach bare C, can still shut the face, so that is no sign of stability either. Near or below the simulated amounts of F* and O*, DFT's layers rebuild the face or react, so their saturation is unsure, and a real face may go on reacting.", "rev-vdW-DF2": {"outcomes": {"50 to 325 °C": "no growth of CuAl, with solid Al2O3 favoured", "350 to 550 °C": "no growth of CuAl", "575 to 600 °C": "etching", "625 to 650 °C": "etching; a dose converts or removes nearly all of the main solid within reach, so the amounts may depend on that assumed depth"}, "°C": [100, 150, 200, 250, 300, 350, 400], "Cu in a cycle": [0, 0, 0, 0, -0.017, 0.011, 0], "Al in a cycle": [0, 0, -0.016, -0.0058, -0.021, 0, 0], "Cu from the precursor alone, with no sink for its carbon": [0, 0, 0, 0, 0, 0, 0], "Cu from the precursor alone, if its residues can form solids, and its carbon graphite, with no barrier": [0, 0, 0, 0, 0, 0, 0], "still_changing_in_the_last_cycle": "275 to 300 and 375 °C", "where_the_film_loses_almost_only_Al,_which_can't_last": "200 °C", "C left in broken ligands by its first dose": [6.2, 5.8, 5.7, 5.6, 5.4, 5.2, 5.1], "at_400_°C_where_the_cycles_give_no_growth": {"left_on_each_nm2": {"O*": 8.2, "Cu*": 8.2, "Cl*": 3.7}, "most_limiting_step": "OH* + H* → H2O*, in the dose and purge of H2. Its barrier on the bare face is 1.30 eV. Made ten times faster both ways, it raises the growth a few cycles later from 0.00034 to 0.0016, the most of 2 tried that pile up no residue. Over the last 20 of 200 more cycles the mean growth is 0.0022 with that haste, and 0.00029 without."}}, "r²SCAN+rVV10": {"outcomes": {"50 to 525 °C": "no growth of CuAl, with solid Al2O3 favoured", "550 to 650 °C": "no growth of CuAl"}, "°C": [100, 150, 200, 250, 300, 350, 400], "Cu in a cycle": [0, 0, 0, 0, 0.0061, 0.014, 0], "Al in a cycle": [0, 0, 0, 0, 0, 0, 0], "Cu from the precursor alone, with no sink for its carbon": [0, 0, 0, 0, 0, 0, 0], "Cu from the precursor alone, if its residues can form solids, and its carbon graphite, with no barrier": [0, 0, 0, 0, 0, 0, 0], "still_changing_in_the_last_cycle": "350 to 400 °C", "C left in broken ligands by its first dose": [6.0, 5.7, 5.7, 5.7, 5.6, 5.5, 5.3], "at_400_°C_where_the_cycles_give_no_growth": {"left_on_each_nm2": {"O*": 11, "Cl*": 2.0, "Cu*": 0.33}, "most_limiting_step": "None was confirmed. Making Cl* + H* → HCl* ten times faster both ways raises the growth a few cycles later from 0.0019 to 0.0089, the most of 6 tried that pile up no residue, but that gain fades. Over the last 20 of 200 more cycles the mean growth is 0.00013 with that haste, and 0.00013 without. No other step was followed so long."}}, "optB88-vdW": {"outcomes": {"50 to 300 °C": "no growth of CuAl, with solid Al2O3 favoured", "325 to 525 °C": "no growth of CuAl", "550 to 600 °C": "etching", "625 to 650 °C": "etching; a dose converts or removes nearly all of the main solid within reach, so the amounts may depend on that assumed depth"}, "°C": [100, 150, 200, 250, 300, 350, 400], "Cu in a cycle": [0, 0, 0, -0.019, 0, 0, 0.012], "Al in a cycle": [0, 0, -0.0058, -0.024, -0.038, 0, 0], "Cu from the precursor alone, with no sink for its carbon": [0, 0, 0, 0, 0, 0, 0], "Cu from the precursor alone, if its residues can form solids, and its carbon graphite, with no barrier": [0, 0, 0, 0, 0, 0, 0.014], "still_changing_in_the_last_cycle": "200, 250, 300 and 425 to 450 °C", "where_the_film_loses_almost_only_Al,_which_can't_last": "175 °C", "C left in broken ligands by its first dose": [6.3, 5.8, 5.5, 5.2, 5.1, 5.1, 5.0], "at_400_°C_where_the_cycles_give_no_growth": {"left_on_each_nm2": {"Cu*": 8.2, "Cl*": 5.9, "O*": 5.7, "F*": 3.1}, "most_limiting_step": "The face is still slowly filling with O, of which the doses remove less than they bring."}}, "RPBE": {"outcomes": {"50 to 150 °C": "no growth of CuAl, with solid Al2O3 favoured", "175 to 300 °C": "no growth of CuAl, with solid C favoured", "325 to 350 °C": "no growth of CuAl", "375 to 400 °C": "no growth of CuAl, with solid C favoured", "425 to 450 °C": "etching, with solid C favoured", "475 °C": "etching", "500 to 650 °C": "etching; a dose converts or removes nearly all of the main solid within reach, so the amounts may depend on that assumed depth"}, "°C": [100, 150, 200, 250, 300, 350, 400], "Cu in a cycle": [0, 0, -0.019, 0, 0, 0, -0.051], "Al in a cycle": [0, -0.0093, -0.019, -0.0053, 0, 0, -0.051], "Cu from the precursor alone, with no sink for its carbon": [0, 0, 0, 0, 0, 0, 0], "Cu from the precursor alone, if its residues can form solids, and its carbon graphite, with no barrier": [0, 0, 0, 0, 0, 0, 0], "still_changing_in_the_last_cycle": "175 to 225 and 300 °C", "where_the_film_loses_almost_only_Al,_which_can't_last": "150 and 250 to 275 °C", "C left in broken ligands by its first dose": [3.8, 3.7, 3.7, 3.6, 3.6, 3.5, 3.4], "at_400_°C_where_the_cycles_give_no_growth": {"left_on_each_nm2": {"Cu*": 8.2, "O*": 5.1, "Cl*": 3.6, "F*": 1.3}}}, "rev-vdW-DF2, if every adsorbate crowds every other": {"50 to 300 °C": "no growth of CuAl, with solid Al2O3 favoured", "325 to 350 °C": "no growth of CuAl, with solid C favoured", "375 to 525 °C": "no growth of CuAl", "550 to 625 °C": "etching", "650 °C": "etching; a dose converts or removes nearly all of the main solid within reach, so the amounts may depend on that assumed depth"}, "rev-vdW-DF2, if a metal atom can join or leave the film with one halogen, as at a kink": {"50 to 325 °C": "no growth of CuAl, with solid Al2O3 favoured", "350 to 550 °C": "no growth of CuAl", "575 to 600 °C": "etching", "625 to 650 °C": "etching; a dose converts or removes nearly all of the main solid within reach, so the amounts may depend on that assumed depth"}}, "one_simulated_cycle": {"about": "Cycle 100 of rev-vdW-DF2's simulation at 400 °C, on each nm². Only the largest amounts are given.", "doses": [{"dose": "Cu(hfac)(vtms)", "gases_given_off_less_taken_up": {}, "left_after_its_purge": {"O*": 8.2, "Cu*": 8.2, "Cl*": 3.7}, "change_in_solids": {}}, {"dose": "AlCl3", "gases_given_off_less_taken_up": {"AlCl(g)": 0.77, "AlCl3(g)": -0.75, "[AlCl3]2(g)": -0.0099}, "left_after_its_purge": {"O*": 8.2, "Cu*": 8.2, "Cl*": 5.2}, "change_in_solids": {"Cu(s)": -0.026}}, {"dose": "H2", "gases_given_off_less_taken_up": {"HCl(g)": 1.5, "H2(g)": -0.77}, "left_after_its_purge": {"O*": 8.2, "Cu*": 8.2, "Cl*": 3.7}, "change_in_solids": {"Cu(s)": 0.026}}]}, "simulated_window_up_to_400_°C": {"rev-vdW-DF2": "none", "r²SCAN+rVV10": "none", "optB88-vdW": "none", "RPBE": "none", "agreement": "No functional has one.", "rev-vdW-DF2, if every adsorbate crowds every other": "none", "rev-vdW-DF2, if the steps whose tops weren't found have no barrier": "none", "rev-vdW-DF2, if a metal atom can join or leave the film with one halogen, as at a kink": "none"}}